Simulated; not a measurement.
{"formula": "CsAuS2", "space_group": "P4/mbm", "property": "electric field gradients and quadrupole couplings", "method": {"name": "r²SCAN+rVV10", "program": "dft", "known_error": "These runs use's own PAW data, which differ from the ground state's."}, "notes": ["The gradients are for atoms at rest. Vzz is the tensor's principal value of largest size. A coupling is the size of eQVzz/h, for the isotope's tabulated quadrupole moment Q (Stone, IAEA, INDC(NDS)-0833, 2021).", "Spin–orbit coupling is left out, which can move the gradients at and beside Au. In our tests it moved some heavy elements' by next to nothing, and Bi's in Bi₂Se₃ by over half.", "The remaining notes are on the crystal's structure and ground state.", "The gap in r²SCAN+rVV10 is typically 20 to 30% too narrow, by our tests."], "values": {"sites": {"Cs": {"Vzz_1e21_V_per_m2": 6.64, "asymmetry": 0.0, "isotope": "133Cs", "quadrupole_coupling_size_MHz": 0.551, "highest_NQR_line_MHz": 0.118}, "Au": {"Vzz_1e21_V_per_m2": 21.5, "asymmetry": 0.61, "Vzz_axis": "at right angles to c", "isotope": "197Au", "quadrupole_coupling_size_MHz": 284, "highest_NQR_line_MHz": 150}, "S": {"Vzz_1e21_V_per_m2": -17.9, "asymmetry": 0.23, "isotope": "33S", "quadrupole_coupling_size_MHz": 30.0, "highest_NQR_line_MHz": 15.1}}}, "structure": {"cell": {"a": 7.973, "c": 3.581}, "sites": [["Cs", "2a", 0, 0, 0], ["Au", "2d", 0, 0.5, 0], ["S", "4h", 0.1377, 0.6377, 0.5]], "relaxed_in": "r²SCAN+rVV10", "starting_structure": "a calculated one, made by putting other elements into a structure from the Materials Project or the Crystallography Open Database and relaxing it with the learned potential PET-OMat"}, "ground_state": {"method": "r²SCAN+rVV10", "program": "dft", "energy_above_hull_meV_per_atom": 0, "magnetic_order": "none"}, "notes_on_the_results": {"notes": ["By Löwdin's projections in the DFT code, Au's d orbitals hold 9.35 electrons, and dxy + dx²−y² − (dxz + dyz)/2 − dz² is −0.45, with z along the axis of Vzz. These counts move charge from anions to cations, so they compare only between sites with like neighbours, and to about 0.03 electron. A positive imbalance makes Vzz more positive, but uneven p orbitals, which aren't counted, often outweigh it.", "The gradient at Au is less sure than the known error says. Those of linear gold(I) were 11 to 38% too small, and those of square-planar gold(III) up to 1.9 mm/s off, most of all where the measured one is near zero."]}, "run_times": {"this_property": ["r²SCAN+rVV10 single point with electric field gradients (8 atoms, 192 k-points): 10 s on 4 vCPUs (Intel Xeon).", "r²SCAN+rVV10 single point (8 atoms, 192 k-points): 19 s on 4 vCPUs (Intel Xeon).", "Together these used 1.9 vCPU-minutes."]}}